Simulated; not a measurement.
{"formula": "Ni4In", "space_group": "I4/m", "property": "magnetic ordering temperature, exchange couplings and magnons", "method": {"name": "r²SCAN linear response, with a classical Monte Carlo", "program": "The DFT code and UppASD 6.0.2"}, "notes": ["The spins are turned slightly, with all the electrons free to relax, and the energy is mapped on E = −Σ J e·e over pairs of unit vectors, so a positive J favours parallel spins.", "The Curie–Weiss temperature is much rougher than an ordering temperature, and can have the wrong sign where couplings compete.", "A coupling's neighbours are the number of such pairs that an atom of its first site has, on average."], "caution": "Some of these results are doubtful; see the notes after them.", "structure": {"cell": {"a": 5.774, "c": 3.678}, "sites": [["Ni", "8h", 0.1868, 0.4113, 0], ["In", "2a", 0, 0, 0]], "relaxed_in": "r²SCAN", "starting_structure": "a calculated one from the Alexandria database"}, "values": {"curie_temperature_K": 145, "mean_field_temperature_K": 251, "curie_weiss_temperature_K": 251, "model_keeps_the_order": true, "magnon_bandwidth_meV": 568, "mean_spins_with_what_they_induce_μB": {"Ni": 0.4}, "chief_couplings": [{"pair": "Ni–Ni", "distance_Å": 2.39, "neighbours": 1, "J_meV": 15.1}, {"pair": "Ni–Ni", "distance_Å": 2.5, "neighbours": 4, "J_meV": 9.8}, {"pair": "Ni–Ni", "distance_Å": 2.66, "neighbours": 2, "J_meV": 3.1}, {"pair": "Ni–Ni", "distance_Å": 2.72, "neighbours": 2, "J_meV": 5.1}, {"pair": "Ni–Ni", "distance_Å": 3.68, "neighbours": 4, "J_meV": -2.7}, {"pair": "Ni–Ni", "distance_Å": 3.76, "neighbours": 1, "J_meV": -2.3}, {"pair": "Ni–Ni", "distance_Å": 4.38, "neighbours": 2, "J_meV": 1.6}, {"pair": "Ni–Ni", "distance_Å": 4.38, "neighbours": 2, "J_meV": -0.5}, {"pair": "Ni–Ni", "distance_Å": 4.48, "neighbours": 4, "J_meV": 1.1}, {"pair": "Ni–Ni", "distance_Å": 4.48, "neighbours": 4, "J_meV": -0.5}]}, "ground_state": {"method": "r²SCAN", "program": "dft", "energy_above_hull_meV_per_atom": 86, "magnetic_order": "ferromagnetic"}, "notes_on_the_results": {"notes": ["In this calculation it is a metal.", "All of one atom's couplings add up to: Ni +64.8 meV. The model fades them out between 12 and 24 Å, and each sum is of the faded ones, though the chief couplings are given whole.", "In the model this order is stable against every small turn, so no spiral, canting or other order lies lower.", "Moments this small change their size as they turn, which the model leaves out, so the temperatures may be wrong by a factor of two or more. Couplings that oppose this order cancel 39% of those that favour it. The Monte Carlo's figure is sensitive to errors in that share.", "The magnons are from linear spin-wave theory without anisotropy, and the stiffness D of ħω = Dq² is 217 meV Å², the geometric mean of three principal values that run from 150 to 460. That is an exchange stiffness A of 2.3 pJ/m. But the long waves depend too much on distant couplings for that to be given as a value. The higher magnons would be broadened by the electrons' spin flips. The model holds these small moments at a fixed size, so its magnons may be far off.", "The response is on a k-mesh of 2,160 points, with a smearing of 0.1 eV.", "A metal's distant couplings converge slowly. In our test on 142 metals of up to 16 atoms, by the force theorem, a k-mesh 1.5 times as fine, with the couplings faded out by 36 Å, changed the mean-field temperature by a median 1%. It changed those stiffnesses and magnon speeds that we would give as values by a median 3%, and one in ten by over 14%, and it reversed the order's stability against small turns in 9 of the metals.", "The remaining notes are on the crystal's structure and ground state.", "DFT often gives a metal weak moments that the real one lacks, so this one's may not be real."]}, "run_times": {"this_property": ["r²SCAN single point (5 atoms, 256 k-points, spin-polarised, light settings): 7 s on 4 vCPUs (AMD EPYC).", "r²SCAN single point with exchange couplings (5 atoms, 2,160 k-points, spin-polarised): 17 min on 8 vCPUs (Intel Xeon).", "UppASD, classical Heisenberg Monte Carlo temperature scan with the model's ground state and spin waves (4 spins and 7,590 couplings per cell, supercells of some thousands of spins): 13 min on 4 vCPUs (AMD EPYC).", "Together these used 3.2 vCPU-hours."]}}